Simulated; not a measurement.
{"formula": "InSe", "space_group": "C2/m", "property": "point defect", "of": {"defect": "Sb on Se's site"}, "method": {"name": "r²SCAN+rVV10 supercell at one k-point, searched from several starting structures in PBEsol, corrected for its size, and set against HSE06's band edges", "program": "VASP 6.6.1, with our DFT code for the band edges and the permittivity, and pydefect 0.10.1 for the correction", "known_error": "Twenty-four acceptors' levels were 0.26 eV from measured ones on average, and mostly too deep; formation energies were 0.5 eV off for Schottky and Frenkel pairs, nearly all in halides, and a like calculation of neutral oxygen vacancies was 0.8 eV off."}, "notes": ["Charges from +3 to −1 were calculated, in a supercell of 48 atoms whose images lie 11.1 Å apart. There, at one mean-value k-point, away from Γ, VASP relaxed 14 defect structures with PBEsol, and then, with r²SCAN+rVV10, the best at each charge that the defect held. A relaxation stops, often at its first step in the second functional, once it is predicted to gain under 4 meV more in the first or 8 meV in the second, and that gain is counted. One that runs out of steps may have up to 50 meV left. The size correction (after Kumagai and Oba) uses a static permittivity of 11 to 20 by axis.", "The remaining notes are on the crystal's structure and ground state.", "The gap in r²SCAN+rVV10 is typically 20 to 30% too narrow, by our tests."], "caution": "Some of these results are doubtful; see the notes after them.", "structure": {"cell": {"a": 11.752, "b": 4.106, "c": 4.711, "beta": 110.35}, "sites": [["In", "4i", 0.1131, 0, 0.4644], ["Se", "4i", 0.3424, 0, 0.8506]], "relaxed_in": "r²SCAN+rVV10", "starting_structure": "a calculated one from the Materials Project"}, "values": {"host_band_gap_eV": 1.58, "stable_charges": [3, 1, -1], "further_charges_may_be_stable": true, "transition_levels": [{"charges": "+3/+1", "above_valence_band_eV": 0.04, "below_conduction_band_eV": 1.54}, {"charges": "+1/-1", "above_valence_band_eV": 0.32, "below_conduction_band_eV": 1.26}], "formation_energy_with_fermi_level_at_valence_band_top_eV": {"+3": 0.99, "+2": 1.21, "+1": 1.06, "0": 1.48, "-1": 1.7}, "formation_energy_with_fermi_level_in_mid_gap_eV": 0.91, "growth_for_these_energies": {"favours_the_defect": "most", "chemical_potentials_from_elements_at_0_K_eV": {"Sb": -0.38, "Se": -1.26}, "in_equilibrium_with": ["solid InSb from the Materials Project"]}, "capture_of_a_carrier": {"charge_before": 0, "captures": "electron", "zero_phonon_line_eV": 1.35, "relaxation_energy_eV": 0.31, "mean_phonon_energy_meV": 17, "huang_rhys_factor": 18.1, "classical_barrier_to_nonradiative_capture_eV": 0.89, "emission_peak_if_radiative_eV": 1.05, "emission_width_at_300_K_eV": 0.3}}, "ground_state": {"method": "r²SCAN+rVV10", "program": "our DFT code", "energy_above_hull_meV_per_atom": 14, "magnetic_order": "none"}, "notes_on_the_results": {"notes": ["Aligned by the mean electrostatic potential, HSE06's valence-band top lies 0.17 eV below r²SCAN+rVV10's, and its conduction-band bottom 0.15 eV above r²SCAN+rVV10's, whose gap is 1.26 eV with the supercell's settings. Unless it is said below, a deep level stays put while those edges move, so its depth changes by that edge's shift.", "The level (+3/+1) takes more than one electron at once (negative U), and there the charge +2 lies 0.19 eV higher. The level (+1/−1) takes more than one electron at once, but there the charge 0 lies 0.10 eV higher, so near that a negative U isn't shown.", "At a charge of −1, it has 5 In at 2.80 to 3.40 Å and 1 Se at 3.41 Å, where Se had 3 In at 2.68 Å and 1 Se at 3.47 Å, and lies 0.3 Å off the site. At a charge of +1, it has 1 Se at 2.64 Å and 2 In at 2.82 Å, where Se had 3 In at 2.68 Å (of which 1 In is now 3.98 Å away), and lies 0.7 Å off the site. At a charge of +3, it has 2 Se at 2.65 Å and 1 In at 2.83 Å, where Se had 3 In at 2.68 Å (of which 2 In are now 4.22 to 4.25 Å away), and lies 1.1 Å off the site, and 2 In atoms have moved 0.8 Å away from the defect's site.", "At a charge of 0 the defect can capture an electron from the conduction-band bottom, which frees 1.35 eV. The atoms then move, by 3.8 amu^½ Å in mass-weighted distance, and give 0.31 eV to phonons, so the emission peaks at 1.05 eV. Of that relaxation, 0.07 eV is the correction for the cell's size, mostly for the ions' polarisation beyond it. The motion and its forces are only those within the cell. By the forces that set off that motion, the phonons' mean energy is 17 meV, and so the Huang–Rhys factor is 18. That makes the band 0.17 eV wide at half its height in the cold, and 0.30 eV at 300 K. The two states' parabolas cross 0.89 eV up, which is the classical barrier to capture without light. Any error in HSE06's gap passes into these energies. This capture is at the level (0/−1), 0.22 eV above the valence-band top and 1.35 eV below the conduction-band bottom. That isn't among the levels above, since the state at a charge of 0 misses being stable by 0.10 eV where it comes nearest. In that state, with one unpaired electron and 35% of the atoms' spin on one Sb, it has 4 In at 2.84 to 3.42 Å and 2 Se at 3.35 to 3.42 Å, where Se had 3 In at 2.68 Å and 1 Se at 3.47 Å, and lies 0.3 Å off the site. Stiff modes rule the phonons' mean energy, so the Huang–Rhys factor is a lower bound. In our tests in GaN, this method's emission peaks were 0.15 to 0.9 eV too low.", "That near the valence-band top, and at so high a charge, (+3/+1) may not lie in the gap at all, given the error of the correction for the cell's size.", "The level (+3/+1) lies inside r²SCAN's own valence band, and would leave the gap if it moved with that edge to HSE06's. Only the nearest neighbours are listed, so longer bonds may be left out.", "The remaining notes are on the crystal's structure and ground state.", "The crystal lies 14 meV per atom above another structure of this formula, one from the Materials Project in space group R3m."]}, "run_times": {"this_property": ["Our DFT code, r²SCAN single point, 2 runs (4 atoms): 6 s (100 k-points) and 10 s (360 k-points) on 4 vCPUs (AMD EPYC).", "Our DFT code, r²SCAN single point with band energies, 5 runs (4 atoms): from 6 s (100 k-points, bands at 11 k-points) to 10 s (100 k-points, bands at 156 k-points) on 4 vCPUs (AMD EPYC), summing to 38 s.", "Our DFT code, HSE06 single point with band energies (4 atoms, 147 k-points, bands at 8 k-points): 80 s on 16 vCPUs (AMD EPYC).", "Our DFT code, r²SCAN DFPT Γ-point phonons, permittivity and Born charges with their ground state (4 atoms, 147 k-points, 784-point k-mesh for the density and further k-points of its own for the field's response): 34 s on 16 vCPUs (AMD EPYC).", "pydefect, finite-size charge corrections, 24 runs: 2 to 3 s each on 4 vCPUs (AMD EPYC), summing to 51 s.", "Its runs, timed or not, include those on the perfect crystal, and any on an element, but not those behind its hull of competing phases."]}}